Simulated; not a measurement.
{"formula": "Sc2TeSe2", "space_group": "Immm", "property": "point defect", "of": {"defect": "F on Te's site"}, "method": {"name": "r²SCAN+rVV10 supercell at one k-point, searched from several starting structures in PBEsol, corrected for its size, and set against HSE06's band edges", "program": "VASP 6.6.1, with our DFT code for the band edges and the permittivity, and pydefect 0.10.1 for the correction"}, "notes": ["Charges from +1 to −1 were calculated, in a supercell of 50 atoms whose images lie 11.4 Å apart. There, at one mean-value k-point, away from Γ, VASP relaxed nine defect structures with PBEsol, and then, with r²SCAN+rVV10, the best at each charge that the defect held. A relaxation stops, often at its first step in the second functional, once it is predicted to gain under 4 meV more in the first or 8 meV in the second, and that gain is counted. One that runs out of steps may have up to 50 meV left. The size correction (after Kumagai and Oba) uses a static permittivity of 17 to 25 by axis.", "F₂ is taken as no richer than at 1000 K and 1 bar, and all else is at 0 K.", "Only the nearest neighbours are listed, so longer bonds may be left out.", "The remaining notes are on the crystal's structure and ground state.", "Without spin–orbit coupling, a narrow gap in r²SCAN+rVV10 of a compound of Sb, Te, Hg or Tl can be too wide as well as too narrow.", "With spin–orbit coupling a gap in r²SCAN+rVV10 is usually too narrow, so it needn't be nearer the real one than the gap without."], "caution": "Some of these results are doubtful; see the notes after them.", "values": {"host_band_gap_eV": 1.34, "stable_charges": [1, 0], "transition_levels": [{"charges": "+1/0", "above_valence_band_eV": 1.32, "below_conduction_band_eV": 0.02, "kind": "shallow donor"}], "formation_energy_with_fermi_level_at_valence_band_top_eV": {"+1": 0.39, "0": 1.71}, "formation_energy_with_fermi_level_in_mid_gap_eV": 1.05, "growth_for_these_energies": {"favours_the_defect": "most", "chemical_potentials_from_elements_at_0_K_eV": {"F": -5.02, "Te": -1.03}, "in_equilibrium_with": ["the phases into which the crystal would decompose, in its place", "solid Sc₂Se₃ from the Materials Project", "solid Sc₂Te₃ from the Materials Project", "solid ScF₃ from the Materials Project", "solid Sc₃Se₄ (structure by analogy)"]}}, "structure": {"cell": {"a": 3.96, "b": 5.354, "c": 12.522}, "sites": [["Sc", "4i", 0, 0, 0.1687], ["Te", "2b", 0, 0.5, 0.5], ["Se", "4j", 0.5, 0, 0.3142]], "relaxed_in": "r²SCAN+rVV10", "starting_structure": "a calculated one, made by putting other elements into a structure from the Materials Project or the Crystallography Open Database and relaxing it with the learned potential PET-OMat"}, "ground_state": {"method": "r²SCAN+rVV10", "program": "our DFT code", "energy_above_hull_meV_per_atom": 33, "magnetic_order": "none"}, "notes_on_the_results": {"notes": ["Aligned by the mean electrostatic potential, HSE06's valence-band top lies 0.16 eV below r²SCAN+rVV10's, and its conduction-band bottom 0.26 eV above r²SCAN+rVV10's, whose gap is 0.91 eV with the supercell's settings. These values leave out spin–orbit coupling, which narrows the ground state's gap by 0.15 eV. Unless it is said below, a deep level stays put while those edges move, so its depth changes by that edge's shift.", "The level (+1/0) is shallow: no deeper state of its electron was found by a search that began in PBEsol, and a hydrogen-like model with a calculated band mass of 0.57 free-electron masses binds it by roughly 0.018 eV.", "At a charge of +1, it has 2 Sc at 2.07 Å, where Te had 4 Sc at 2.90 Å (of which 2 Sc are now 4.00 to 4.04 Å away), and lies 1.1 Å off the site.", "These energies put the crystal 33 meV per atom above its competing phases of other formulas, so it is taken as level with them, which narrows the chemical potentials' range or fixes them.", "At a charge of −1 the extra electrons spread widely from each of the search's usual starting structures that settled in PBEsol, whose conduction band lies too low. So three distorted starting structures were relaxed again at a k-point where that band lies 0.24 eV higher. None gave a settled structure with those electrons localised in the gap. A DX centre isn't ruled out."], "on_the_method": {"known_error": "Twenty donors' levels were 0.15 eV from measured ones on average, but the seven deeper than 0.1 eV were 0.4 off and the worst 1.4; formation energies were 0.5 eV off for Schottky and Frenkel pairs, nearly all in halides, and a like calculation of neutral oxygen vacancies was 0.8 eV off."}}, "run_times": {"this_property": ["Our DFT code, r²SCAN single point, 2 runs (5 atoms): 7 s (72 k-points) and 12 s (320 k-points) on 4 vCPUs (AMD EPYC).", "Our DFT code, r²SCAN single point with band energies, 2 runs (5 atoms, 72 k-points): 8 s (bands at 28 k-points) and 10 s (bands at 78 k-points) on 4 vCPUs (AMD EPYC).", "Our DFT code, HSE06 single point with band energies (5 atoms, 135 k-points, bands at 6 k-points): 76 s on 16 vCPUs (AMD EPYC).", "Our DFT code, r²SCAN single point with band energies (5 atoms, 144 k-points, bands at 4 k-points): 7 s on 4 vCPUs (AMD EPYC).", "Our DFT code, r²SCAN DFPT Γ-point phonons, permittivity and Born charges with their ground state (5 atoms, 135 k-points, further k-points of its own for the field's response): 27 s on 16 vCPUs (AMD EPYC).", "pydefect, finite-size charge corrections, 8 runs: 2 to 3 s each on 4 vCPUs (AMD EPYC), summing to 20 s.", "Its runs, timed or not, include those on the perfect crystal, and any on an element, but not those behind its hull of competing phases."]}}